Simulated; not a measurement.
{"fragment": "Ir(hfac)(CO)2", "formula": "IrC7HO4F6", "covered_by": "hfac*, 2 in the cell, or 1.1 a nm²", "abbreviations": {"hfac": "hexafluoroacetylacetonate, C5HO2F6"}, "face": "Ir(211)", "about": "Part of a network of reactions for the thermal atomic layer deposition of Ir on itself. The slab was cut from the crystal at rev-vdW-DF2's lattice (a = 3.859 Å), and is 8.5 Å thick, with its lowest 50% of atoms held. It has (111) terraces three atoms wide, between (100) steps. In rev-vdW-DF2's tests of this slab with Cl, CO and an adatom, a finer k-mesh than the energies' moved an energy of adsorption by up to 0.008 eV (0.4%), a wider cell (where the site was the same) by 0.009 eV (0.5%), and more held layers by 0.02 eV (1.2%), where the percentages are of those energies' mean size.", "method": "Plane-wave PAW DFT in our DFT code. rev-vdW-DF2 made the structures and vibrations, from starts that learned potentials proposed, and r²SCAN+rVV10, optB88-vdW and RPBE are single points on those structures. optB88-vdW is close kin to rev-vdW-DF2, so their agreement shows little. RPBE has no dispersion, so it binds large fragments too weakly, to the slab and to each other. A star marks what is adsorbed. Energies are electronic, with no zero-point energy unless they say so. PET-MAD ran with D3 dispersion. The slab is Ir120, with its lowest 60 atoms held, in a cell of 1.82 nm² by 27.5 Å, with a dipole correction. Its k-mesh is 2×2 shifted for structures and 2×2 shifted for energies, which are extrapolated from a Gaussian smearing of 0.2 eV. Each energy had a search for lower electronic states. rev-vdW-DF2's also tested for a magnet, and the other methods have spin only where it found one. In a bond or a structure the slab's atoms are marked (s) and the layer's (l), and z is from the slab's highest atom under the layer alone. Atoms count as bonded within 1.22 times the sum of their covalent radii plus 0.1 Å, and hollows of different stacking aren't told apart. Wavenumbers are with the slab held still, so by the reduced mass the stretch of a bond to one of its atoms is too low, by up to about half where that atom is much the lighter. The layer is held still too, so the stretch of a heavy atom's bond to one of its light atoms can be several times too low. The layer's copies are spectators, and whatever the equation names is added to them. Every structure has that same count, which stay whole on the slab but are arranged anew, and its energy is taken against the layer alone, as its own search arranged it, which needn't be the lowest way. What is added can squeeze the spectators into the rest of a small cell, which can cost more than on a wide face at this coverage. Only a metal atom that is added, bare or in a complex, may bond to spectators, and not if one of its ligands is their like. Any other bond to one counts as another species, and so as another step. Whether such a layer would form, or last at a process's temperature, isn't tested here.", "the_layer_alone_in_rev-vdW-DF2": {"copies_by_their_bonds": {"C to 1 Ir (×2); O to 1 Ir (×2)": 2}}, "known_errors": ["Against 9 binding energies of H, O and small molecules on Ru, Rh and Ir, derived from measurements, the mean absolute error was 0.33 eV (29% of the mean size) in rev-vdW-DF2, 0.49 (43%) in r²SCAN+rVV10, 0.33 (29%) in optB88-vdW and 0.29 (25%) in RPBE. In rev-vdW-DF2, all of them were too strong. RPBE's error is mostly that of NH₃ and two alkanes, which it binds too weakly or not at all. In rev-vdW-DF2, 7 differences between them of over 0.2 eV (0.61 on average) were 25% off, and 100% had the right sign. So rev-vdW-DF2 missed our pass mark (0.2 eV and 25%, with differences under 50% off and 85% right in sign). Trends between faces are barely tested. No measured case had a halogen, a precursor or a large ligand, or was on Mo or a compound.", "In all 26 whole reactions that were checked against tabulated enthalpies (of metal halides, carbonyls and RuO₄), all four methods put the way from the gaseous precursor to the film too far uphill, by a mean 1.6 to 1.9 eV a molecule (47% to 57% of the mean size). Their spread doesn't show this error, and how it's shared among the steps is unknown.", "That check is of clean faces. Among spectators only two values were checked, water's binding among O on Ru and CO's barrier to burning among O on Rh (with 0.44 of a layer, against the measured 0.5), and the mean absolute error was 0.18 eV (20% of the mean size) in rev-vdW-DF2, 0.33 (37%) in r²SCAN+rVV10, 0.18 (21%) in optB88-vdW and 0.27 (30%) in RPBE. These are too few for a pass.", "A lower arrangement may exist. A fragment that is no step's reactant has seldom had such a start.", "Of 161 random states and tops on covered faces, a search twice as long from another seed found one lower by over 0.1 eV for 29 (18%), by 1.12 eV at most, and only a higher one for 25. It found one for 1 of the 2 that had none.", "In 14 random cases with no spin in the narrower cells, VASP's r²SCAN+rVV10 gave the saddles' heights over their two ends within 0.008 eV of this program's on average (1.0% of their mean size), and 0.04 eV at worst."], "search": "The learned potential PET-MAD relaxed 56 starts, and then 32 changes to the lowest. The starts brought the free molecule down onto the layer or into a hole in it, or took its poses from the clean face, so a lower form may lie behind a barrier. Some were set aside, as it broke up (4 starts); a spectator broke up (1 start). Another learned potential relaxed the lowest again. DFT relaxed 1 of the proposed structures.", "reaction": "Ir(hfac)(CO)2(g) → Ir(hfac)(CO)2*", "its_energy_eV": {"covered": {"rev-vdW-DF2": -3.93, "r²SCAN+rVV10": -4.74, "optB88-vdW": -3.99, "RPBE": -0.91, "range": "3.83 eV, 113% of their mean size (0.81 eV without RPBE)", "signs": "agree"}, "clean": {"rev-vdW-DF2": -4.2, "r²SCAN+rVV10": -5.01, "optB88-vdW": -4.12, "RPBE": -1.64}}, "rise_from_the_clean_face_eV": {"rev-vdW-DF2": 0.28, "r²SCAN+rVV10": 0.28, "optB88-vdW": 0.13, "RPBE": 0.74, "range": "0.61 eV, 171% of their mean size (0.15 eV without RPBE)", "signs": "agree"}, "entrance": "PET-MAD pressed the molecule through the layer onto the slab and lifted it off in several ways, and DFT relaxed only the highest point of the lowest one or two, with the height of its centre held and springs that keep its bonds from stretching far, which can raise it. A point whose layer then moved by over 0.8 Å is passed over, so the easiest way in may be lower. It lay 4.8 Å from the slab, and at -0.27 eV against the free molecule in rev-vdW-DF2. So no clear barrier over the gas was seen, but the potential may hide one further in. The layer moved by up to 0.5 Å in that relaxation, so a point further in may lie higher.", "in_rev-vdW-DF2": {"bonded": "Ir to 4 Ir; C to 1 Ir (×4); O to 1 Ir", "bonded_on_the_clean_face": "Ir to 5 Ir; C to 1 Ir (×4); O to 1 Ir", "bonds_to_the_slab_Å": {"Ir1–Ir(s)": [2.54, 2.7, 2.71, 2.85], "C2–Ir(s)": [2.06], "C4–Ir(s)": [2.13], "O6–Ir(s)": [2.0], "C7–Ir(s)": [2.2], "C8–Ir(s)": [2.21]}, "own_bonds_Å": {"Ir1–C2": 2.16, "C2–O3": 1.18, "Ir1–C4": 1.98, "C4–O5": 1.17, "O6–C7": 1.35, "C7–C8": 1.46, "C8–C10": 1.45, "Ir1–O11": 2.23, "C10–O11": 1.25, "C10–C12": 1.56, "C12–F13": 1.34, "C12–F14": 1.35, "C12–F15": 1.35, "C7–C16": 1.54, "C16–F17": 1.35, "C16–F18": 1.35, "C16–F19": 1.36}, "bader_charge_e": -0.79, "bader_charges_e": {"Ir1": 0.39, "C2": 0.85, "O3": -1.04, "C4": 0.82, "O5": -1.04, "O6": -0.94, "C7": 0.56, "C8": -0.11, "C10": 0.92, "O11": -1.08, "C12": 1.76, "F13": -0.63, "F14": -0.64, "F15": -0.61, "C16": 1.77, "F17": -0.64, "F18": -0.61, "F19": -0.64}, "work_function_eV": {"the_layer_alone": 5.82, "with_it": 6.04}, "wavenumbers_cm-1": "26 37 44 49 54 56 59 67 88 91 113 134 136 156 179 204 217 220 233 235 257 292 307 316 352 378 402 409 414 426 451 458 488 517 542 562 619 668 688 716 771 832 908 988 1057 1074 1081 1114 1122 1172 1213 1233 1399 1529 1784 1845 3055", "to_the_nearest_spectators_Å": ["H9–O(l) 2.51", "O3–F(l) 3.06"], "structure_Å": "Ir1 0.00 0.00 0.80; C2 1.48 -1.54 1.12; O3 1.62 -2.04 2.18; C4 -1.31 -0.97 1.92; O5 -1.66 -1.30 2.99; O6 4.32 0.41 1.94; C7 4.38 1.76 1.96; C8 3.22 2.62 2.17; H9 3.45 3.61 2.59; C10 1.84 2.20 2.37; O11 1.39 1.05 2.19; C12 0.86 3.25 2.96; F13 -0.38 3.08 2.46; F14 1.24 4.53 2.73; F15 0.80 3.07 4.30; C16 5.70 2.26 2.58; F17 6.77 1.63 2.05; F18 5.69 2.01 3.91; F19 5.87 3.59 2.42; Ir(s) 0.09 -0.91 -1.57; Ir(s) -0.43 1.79 -1.38; Ir(s) 1.98 0.89 -0.82; Ir(s) -2.20 -1.36 0.02; Ir(s) 2.48 -1.79 -0.66; Ir(s) 4.40 0.00 -0.02; Ir(s) 3.81 2.66 0.04; O(l) 3.69 5.99 1.84; F(l) 1.70 -5.09 2.00"}, "doubts": ["Some of these results are doubtful; see the notes after them."], "notes_on_the_results": {"doubts": ["In rev-vdW-DF2 1 of 4 starts of Ir(hfac)(CO)2* on the clean face didn't stay as they were. The lowest of those became Ir(hfac)(CO)* + CO*, 0.40 eV below the given state, which may be short-lived."]}, "run_times": ["a search for a fragment's layers with the learned potential PET-MAD (218 atoms): 7,757 s on 16 vCPUs (AMD EPYC).", "anneals by molecular dynamics, and relaxations with a learned potential, and not DFT (148 atoms): 127 s on one shared H100.", "relaxations with a learned potential, and not DFT, 2 runs (148 to 167 atoms): 1 s each on one shared H100.", "rev-vdW-DF2 relaxation of a slab in our DFT code, 5 runs (148 to 167 atoms): 643 to 1,708 s each on 16 vCPUs (AMD EPYC, Intel Xeon).", "rev-vdW-DF2 single point on a slab in our DFT code, with a search for lower electronic states, 6 runs (148 to 167 atoms): 101 to 1,715 s each on 16 vCPUs (AMD EPYC, Intel Xeon).", "a search for a fragment's poses with the learned potential PET-MAD (139 atoms): 3,022 s on 16 vCPUs (AMD EPYC).", "a search for a fragment's poses among spectators with the learned potential PET-MAD (167 atoms): 2,892 s on 16 vCPUs (AMD EPYC).", "r²SCAN+rVV10 single point on a slab in our DFT code, with a search for lower electronic states, 4 runs (148 to 167 atoms): 377 to 707 s each on 16 vCPUs (AMD EPYC, Intel Xeon).", "optB88-vdW single point on a slab in our DFT code, with a search for lower electronic states, 4 runs (148 to 167 atoms): 112 to 223 s each on 16 vCPUs (AMD EPYC, Intel Xeon).", "RPBE single point on a slab in our DFT code, with a search for lower electronic states, 4 runs (148 to 167 atoms): 68 to 231 s each on 16 vCPUs (AMD EPYC, Intel Xeon).", "rev-vdW-DF2 force constants of an adsorbate by finite differences in our DFT code, 4 runs (167 atoms): 1,349 to 2,689 s each on 16 vCPUs (AMD EPYC, Intel Xeon).", "rev-vdW-DF2 relaxation with a molecule's height held in our DFT code, with the learned potential PET-MAD choosing the steps, 2 runs (167 atoms): 1,121 to 8,214 s each on 16 vCPUs (AMD EPYC, Intel Xeon).", "a run of our DFT code that needed more memory (167 atoms): 550 s on 16 vCPUs (AMD EPYC).", "rev-vdW-DF2 single point on a slab in our DFT code, with a search for lower electronic states (167 atoms): 532 s on 32 vCPUs (Intel Xeon)."]}